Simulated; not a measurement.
{"formula": "Sr2YCu2MnO7", "space_group": "Ima2", "property": "band gap", "method": {"name": "HSE06, without phonons or spin–orbit coupling", "program": "dft", "known_error": "In our tests on 44 magnetic insulators of 3d metals, HSE06 missed the measured gap, mostly an edge of absorption, by 0.7 eV on average, and was usually too wide."}, "notes": ["The least direct gap is taken within one spin.", "HSE06's band edges were sought on its k-mesh, at points where the ground state's bands lie at or near their edges, and where its own levels pointed to a narrower gap. So a place that symmetry doesn't fix is usually taken from those bands, and is only rough.", "HSE06 can hold up moments and open a false gap in a compound that is really a metal, as many with one d electron or a mixed valence are.", "Coordinates of k are in the reciprocal axes of the conventional cell.", "The remaining notes are on the crystal's structure and ground state.", "r²SCAN binds monovalent Cu in oxides too weakly against divalent Cu and the metal, by about 0.1 eV for each Cu atom in our test against measurement. So it makes Cu₂O unstable against CuO and Cu, though the real one is stable.", "r²SCAN+U can choose the wrong magnetic order, or give one to a crystal that really has none."], "structure": {"cell": {"a": 23.21, "b": 5.384, "c": 5.386}, "sites": [["Sr", "8c", 0.149, 0.0064, 0], ["Y", "4a", 0, 0, 0.0029], ["Cu", "8c", 0.0707, 0.5006, 0.0025], ["Mn", "4b", 0.25, 0.5666, 0.0451], ["O", "4b", 0.25, 0.5924, 0.3992], ["O", "8c", 0.0625, 0.2481, 0.7546], ["O", "8c", 0.0624, 0.7487, 0.7513], ["O", "8c", 0.1722, 0.0058, 0.4973]], "relaxed_in": "r²SCAN+U (U = 1.7 eV on Mn)", "starting_structure": "a calculated one from the Materials Project"}, "values": {"band_gap_eV": 2.17, "gap_type": "indirect", "valence_top_at": "near k = (1, 0.2, 0)", "conduction_bottom_at": "Γ", "least_direct_gap_eV": 2.21, "least_direct_gap_at": "Γ", "sizes_of_the_largest_moments_within_atomic_spheres_μB": {"Mn": 3.21, "Cu": 0.68}}, "ground_state": {"method": "r²SCAN+U", "program": "dft", "energy_above_hull_meV_per_atom": 63, "band_gap_eV": 0.46, "magnetic_order": "ferrimagnetic"}, "notes_on_the_results": {"notes": ["Both edges belong to the majority spin."]}, "run_times": {"this_property": ["HSE06 single point with band energies (26 atoms, 25 k-points, bands at 9 k-points, spin-polarised): 2.3 min on 16 vCPUs (AMD EPYC)."]}}